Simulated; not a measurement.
{"material": "amorphous In₆₂Al₃₈ oxide", "family": "amorphous oxide semiconductors", "design": {"base": "In", "second": "Al", "second_percent": 38, "third": null, "third_percent": 0, "fourth": null, "fourth_percent": 0}, "nominal_atomic_percent": {"Al": 15.2, "In": 24.8, "O": 60.0}, "method": "One cell of this glass, which learned potentials quenched from the melt and DFT then relaxed. One cell's values scatter about the glass's. Springs kept the hot anions from pairing. So fast a quench leaves more disorder than a real glass has, and the composition may really crystallise or unmix. VASP then calculated the cells in r²SCAN+rVV10 at one k-point, without spin. A cell counts as relaxed if no force is over 0.15 eV/Å. A learned potential proposes how the ions follow a strain or a field, and directions in which it slides are pinned. That can leave one cell's modulus a fifth too high. The moduli are Voigt's averages, an upper bound. Neighbours are counted within 1.32 times the cation's usual distance to its three nearest anions, and their means are over the cations. The mean bond length averages each kind of bond's median. The formation energy is from the elements' crystals and molecules, whose runs had their own cutoff and k-meshes, with no correction. The electrons' responses are plain r²SCAN's. The spectrum is of independent electrons on a finer mesh, with the empty bands raised by HSE06's shift. Tauc's line is fitted where α is 30,000 to 200,000 per cm, and no gap is given where it ends well below the cells' lowest transitions. The index is at 633 nm, from ε∞ in a finite field, with that spectrum's dispersion.", "check_against_measurements": {"summary": "Against measurements on dense films and bulk glasses of oxides and oxynitrides, this method's mean error, and its root-mean-square error in a change, were: density 1% low and 5% (45 cases); Young's modulus 18% low and 21% (29 cases); index 1% high and 3% (34 cases); dielectric constant κ 3% low and 37% (76 cases); Tauc gap 13% low and 23% (31 cases, and 1 with no value). Over amorphous materials of all sorts, they were 1% high and 2% for 50 bond lengths, and 1% high and 13% for 53 coordination numbers. No formation energy or thermal conductivity was compared.", "properties": {"density": {"bar": "met", "least_change_taken_as_resolved": "12%"}, "Young's modulus": {"bar": "missed, with an error in a change of 21% (23% among films), against a bar of 11% and 64% for predicting no change", "least_change_taken_as_resolved": "26%"}, "refractive index": {"bar": "missed, with an error in a change of 4.1% among films, against a bar of 3.5% and 19% for predicting no change", "least_change_taken_as_resolved": "7%"}, "dielectric constant κ": {"bar": "missed, with an error in a change of 37% (45% among films), against a bar of 15% and 90% for predicting no change", "least_change_taken_as_resolved": "57%"}, "mean bond length": {"bar": "missed, with an error in a change of 2.7% among films, against a bar of 2% and 22% for predicting no change", "least_change_taken_as_resolved": "4%"}, "mean coordination number": {"bar": "missed, with an error in a change of 13% (15% among films), against a bar of 10% and 69% for predicting no change", "least_change_taken_as_resolved": "17%"}}}, "atoms_in_the_cell": {"Al": 15, "In": 25, "O": 60}, "density_g_per_cm3": 5.509, "youngs_modulus_gpa": 103.135, "mean_coordination": 4.975, "mean_bond_length_angstrom": 2.034, "formation_energy_ev_per_atom": -2.295, "static_dielectric_constant": 12.828, "refractive_index": 1.935, "bulk_modulus_gpa": 94.454, "shear_modulus_gpa": 39.125, "electronic_dielectric_constant": 3.593, "hse06_gap_between_levels_at_gamma_ev": 2.806, "failures": [], "structure_from_the_learned_potential": {"cubic_cell_side_angstrom": 10.849, "positions_angstrom": {"Al": [[7.502, 9.773, 2.97], [10.474, 2.708, 6.908], [5.46, 6.04, 1.301], [9.457, 3.736, 4.326], [3.764, 0.061, 8.503], [3.152, 1.102, 0.416], [5.61, 2.978, 1.083], [10.345, 10.375, 1.55], [6.921, 0.696, 8.379], [3.007, 6.808, 3.326], [1.782, 1.175, 3.14], [8.568, 0.822, 5.346], [8.09, 4.967, 6.494], [5.837, 10.596, 6.117], [7.896, 0.785, 0.436]], "In": [[1.166, 4.392, 3.366], [8.593, 6.578, 0.99], [3.581, 9.744, 3.673], [8.574, 3.331, 9.229], [7.072, 6.742, 8.982], [0.285, 0.533, 8.964], [2.051, 3.183, 8.982], [5.217, 3.535, 7.969], [4.56, 4.37, 4.354], [10.726, 5.681, 9.645], [0.717, 10.082, 5.973], [4.593, 9.065, 0.621], [10.491, 7.596, 3.673], [9.129, 9.039, 9.664], [10.742, 2.681, 0.964], [1.535, 8.318, 8.19], [3.618, 6.616, 9.261], [5.619, 1.091, 3.166], [2.661, 2.11, 6.108], [1.407, 7.756, 0.873], [8.355, 8.615, 6.068], [1.217, 5.841, 6.249], [3.171, 4.46, 0.659], [7.511, 6.307, 4.018], [4.763, 7.409, 6.22]], "O": [[4.922, 7.124, 0.052], [2.628, 10.003, 7.523], [2.539, 8.401, 10.033], [10.729, 9.574, 8.048], [7.87, 4.257, 4.844], [9.657, 1.768, 8.24], [3.725, 4.469, 9.147], [0.868, 1.216, 6.847], [3.213, 0.614, 2.14], [4.074, 2.578, 0.318], [8.588, 5.319, 10.049], [8.445, 6.573, 5.879], [1.973, 5.879, 10.61], [9.541, 10.243, 5.501], [10.107, 3.491, 2.754], [4.033, 5.645, 2.311], [6.779, 6.651, 2.152], [9.368, 4.125, 7.367], [7.6, 7.95, 10.662], [2.125, 2.567, 4.164], [5.281, 3.097, 2.867], [10.736, 4.823, 4.97], [5.654, 5.976, 4.988], [0.571, 7.957, 5.461], [0.354, 0.937, 2.124], [0.292, 6.639, 7.95], [10.423, 10.358, 10.654], [7.341, 0.653, 6.622], [5.263, 7.357, 8.224], [6.809, 4.956, 7.74], [1.781, 3.349, 1.656], [7.687, 10.786, 9.747], [8.891, 2.203, 0.178], [0.204, 8.956, 2.207], [5.382, 10.754, 7.847], [8.174, 8.252, 8.052], [8.298, 8.455, 3.807], [3.586, 7.933, 4.576], [9.605, 2.245, 5.34], [4.028, 10.724, 10.306], [1.698, 1.445, 10.272], [0.202, 3.678, 9.921], [5.742, 9.812, 2.406], [10.358, 7.402, 10.786], [2.697, 5.401, 4.569], [8.541, 10.455, 1.661], [4.478, 3.201, 6.052], [9.344, 6.106, 2.831], [5.79, 4.566, 0.459], [7.449, 0.415, 4.009], [6.671, 2.364, 8.881], [4.669, 0.341, 4.91], [1.352, 6.502, 2.675], [2.859, 6.86, 7.234], [3.484, 1.81, 8.129], [1.852, 10.715, 4.346], [1.271, 3.688, 7.086], [3.188, 8.353, 2.06], [6.228, 8.948, 5.76], [6.456, 1.462, 1.177]]}}, "structure_relaxed_by_dft": {"cubic_cell_side_angstrom": 10.848, "positions_angstrom": {"Al": [[7.504, 9.77, 2.969], [10.479, 2.712, 6.907], [5.471, 6.037, 1.3], [9.453, 3.742, 4.327], [3.767, 0.069, 8.51], [3.158, 1.109, 0.414], [5.617, 2.976, 1.074], [10.341, 10.371, 1.549], [6.925, 0.692, 8.375], [3.013, 6.806, 3.32], [1.781, 1.157, 3.147], [8.566, 0.83, 5.344], [8.087, 4.968, 6.504], [5.828, 10.586, 6.121], [7.889, 0.778, 0.431]], "In": [[1.164, 4.394, 3.357], [8.589, 6.589, 0.993], [3.597, 9.736, 3.668], [8.572, 3.33, 9.231], [7.067, 6.744, 8.989], [0.283, 0.538, 8.961], [2.048, 3.188, 8.985], [5.213, 3.531, 7.982], [4.563, 4.368, 4.347], [10.718, 5.68, 9.641], [0.717, 10.086, 5.978], [4.598, 9.053, 0.612], [10.494, 7.594, 3.679], [9.13, 9.039, 9.671], [10.736, 2.673, 0.959], [1.531, 8.315, 8.189], [3.62, 6.61, 9.258], [5.624, 1.092, 3.165], [2.671, 2.109, 6.104], [1.403, 7.751, 0.868], [8.369, 8.616, 6.081], [1.22, 5.842, 6.246], [3.169, 4.472, 0.666], [7.511, 6.32, 4.021], [4.764, 7.399, 6.216]], "O": [[4.926, 7.109, 0.045], [2.628, 10.005, 7.53], [2.545, 8.402, 10.033], [10.724, 9.575, 8.041], [7.865, 4.261, 4.852], [9.647, 1.763, 8.23], [3.724, 4.468, 9.158], [0.874, 1.225, 6.842], [3.206, 0.616, 2.136], [4.074, 2.59, 0.317], [8.584, 5.319, 10.057], [8.436, 6.574, 5.892], [1.955, 5.877, 10.603], [9.545, 10.254, 5.499], [10.086, 3.479, 2.747], [4.039, 5.644, 2.303], [6.772, 6.676, 2.16], [9.372, 4.128, 7.368], [7.586, 7.961, 10.67], [2.116, 2.56, 4.158], [5.275, 3.096, 2.859], [10.734, 4.829, 4.965], [5.651, 5.981, 4.973], [0.572, 7.962, 5.474], [0.351, 0.93, 2.135], [0.296, 6.634, 7.947], [10.428, 10.365, 10.654], [7.334, 0.652, 6.617], [5.267, 7.351, 8.22], [6.805, 4.947, 7.751], [1.767, 3.362, 1.64], [7.687, 10.778, 9.744], [8.886, 2.192, 0.172], [0.195, 8.947, 2.202], [5.383, 10.754, 7.85], [8.179, 8.247, 8.062], [8.305, 8.46, 3.811], [3.588, 7.93, 4.574], [9.605, 2.251, 5.342], [4.031, 10.725, 10.308], [1.7, 1.445, 10.274], [0.191, 3.672, 9.919], [5.74, 9.81, 2.413], [10.352, 7.411, 10.776], [2.7, 5.399, 4.565], [8.537, 10.446, 1.653], [4.478, 3.213, 6.055], [9.342, 6.108, 2.831], [5.831, 4.565, 0.462], [7.458, 0.421, 3.998], [6.668, 2.356, 8.887], [4.669, 0.346, 4.912], [1.352, 6.503, 2.672], [2.865, 6.853, 7.234], [3.487, 1.815, 8.134], [1.862, 10.699, 4.35], [1.275, 3.693, 7.085], [3.193, 8.346, 2.052], [6.225, 8.941, 5.762], [6.453, 1.455, 1.176]]}}, "run_times": ["melt and quench on the learned potential PET-MAD-S 1.6 (with VASP's single points, to correct its pressure), 5 runs (100 atoms): 3,050 to 4,756 s each on 16 vCPUs (AMD EPYC, Intel Xeon).", "r²SCAN+rVV10 relaxation in VASP, 6 runs (100 atoms): 557 to 2,786 s each on 16 vCPUs (AMD EPYC, Intel Xeon).", "r²SCAN response to a field in VASP, 4 runs (100 atoms): 1,292 to 2,407 s each on 16 vCPUs (AMD EPYC).", "r²SCAN+rVV10 force constants in VASP, 4 runs (100 atoms): 654 to 868 s each on 16 vCPUs (AMD EPYC, Intel Xeon).", "r²SCAN+rVV10 elastic constants in VASP, 6 runs (100 atoms): 997 to 1,945 s each on 16 vCPUs (AMD EPYC, Intel Xeon).", "HSE06 levels in VASP, 4 runs (100 atoms): 154 to 231 s each on 16 vCPUs (AMD EPYC).", "r²SCAN optical spectrum in VASP, 4 runs (100 atoms): 939 to 1,636 s each on 16 vCPUs (AMD EPYC).", "melt and quench on the learned potential PET-MAD-S 1.6 (100 atoms): 2,505 s on 16 vCPUs (AMD EPYC)."]}